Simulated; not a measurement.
{"formula": "CrTiVSe4", "space_group": "Cm", "property": "magnetic ground state among collinear orders", "method": {"name": "r²SCAN", "program": "dft", "known_error": "On insulators without a U in our tests, it told rightly whether a magnet has a net moment or is an antiferromagnet in 124 of 135, missed measured ordered moments by 0.4 μB on average, and gave an order to 9 of 22 that really have none. Its competing phases and elements may have used one too. Put on one zero, their energies agreed within 0.13 meV per atom in nine of ten, but about one magnetic run in fifty ended in another state."}, "notes": ["The moments are spins alone, and a site's is that within a sphere whose radius is about 0.4 of its atom's shortest bond.", "A label such as Se1 counts that element's sites, in the structure's order."], "caution": "Some of these results are doubtful; see the notes after them.", "structure": {"cell": {"a": 13.449, "b": 3.649, "c": 6.382, "beta": 117.01}, "sites": [["Cr", "2a", 0, 0, 0], ["Ti", "2a", 0.4848, 0, 0.4303], ["V", "2a", 0.742, 0, 0.7253], ["Se", "2a", 0.1095, 0, 0.7518], ["Se", "2a", 0.3799, 0, 0.7032], ["Se", "2a", 0.6237, 0, 0.2631], ["Se", "2a", 0.861, 0, 0.1708]], "relaxed_in": "r²SCAN", "starting_structure": "a calculated one, made by putting other elements into a structure from the Materials Project or the Crystallography Open Database and relaxing it with the learned potential PET-OMat"}, "values": {"magnetic_order": "antiferromagnetic", "kind_of_order_is_decided_in_this_method": true, "net_moment_μB_per_formula_unit": 0.0, "site_moments_μB": {"Cr": [2.83, -2.83], "Ti": [0.77, -0.77], "V": [2.3, -2.3], "Se1": [0.06, -0.06], "Se2": [0.04, -0.04], "Se3": [0.04, -0.04]}, "list_of_orders": [{"order": "spins opposed in all of the Cr–V pairs at 3.22 Å, none of the Cr–Cr pairs at 3.67 Å, none of the Cr–V pairs at 4.56 Å, none at 4.65 Å, all at 4.88 Å and none of the Cr–Cr pairs at 6.38 Å", "energy_meV_per_magnetic_atom": -13.9}, {"order": "spins opposed in all of the Cr–V pairs at 3.22 Å, none of the Cr–Cr pairs at 3.67 Å, none of the Cr–V pairs at 4.56 Å, all at 4.65 Å, all at 4.88 Å and all of the Cr–Cr pairs at 6.38 Å (0.6 μB on Ti)", "energy_meV_per_magnetic_atom": -6.6}, {"order": "spins opposed in all of the Cr–V pairs at 3.22 Å, all of the Cr–Cr pairs at 3.67 Å, half of the Cr–V pairs at 4.56 Å, half at 4.65 Å, none at 4.88 Å and none of the Cr–Cr pairs at 6.38 Å (0.6 μB on Ti)", "energy_meV_per_magnetic_atom": -0.2}, {"order": "parallel spins on Cr and V with Ti opposed (0.5 μB on Ti)", "energy_meV_per_magnetic_atom": 0}, {"order": "the ground state's order (spins opposed in all of the Cr–V pairs at 3.22 Å, none of the Cr–Cr pairs at 3.67 Å, all of the Cr–V pairs at 4.56 Å, none at 4.65 Å, all at 4.88 Å and all of the Cr–Cr pairs at 6.38 Å)", "energy_meV_per_magnetic_atom": 7.0}, {"order": "Cr opposed to V (spins opposed in all of the Cr–V pairs at 3.22 Å, none of the Cr–Cr pairs at 3.67 Å, all of the Cr–V pairs at 4.56 Å, all at 4.65 Å, all at 4.88 Å and none of the Cr–Cr pairs at 6.38 Å) (0.6 μB on Ti)", "energy_meV_per_magnetic_atom": 26}]}, "ground_state": {"method": "r²SCAN", "program": "dft", "energy_above_hull_meV_per_atom": 26}, "notes_on_the_results": {"notes": ["By their coarse meshes of k-points, the list's energies can be several meV off.", "Spins are opposed in all of the Cr–V pairs at 3.10 Å and in none of the Ti–V pairs at 3.10 Å.", "This is the lowest state found from 14 collinear starts. The list's distances and energies, per Cr or Ti or V atom, are from rougher runs with fewer k-points, on the structure relaxed from parallel spins. With the two compared states relaxed and with the full k-points, this state lies 21 meV per Cr or Ti or V atom below the state whose large Cr and V spins are parallel. The order that is lowest in the list ends 1.4 meV per Cr or Ti or V atom above this one. The list leaves out further states, from +6.2 up. In the list, the states at 0 and +26 are metals.", "This order ends lower than in the list, after a relaxation that shifts atoms by up to 0.10 Å.", "Calculated moments can open a gap as narrow as this crystal's in one that is really a metal, as r²SCAN's do in TaSe₂, though a real gap may also be wider."]}}